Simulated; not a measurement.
{"formula": "InAl4Sb5", "space_group": "Imm2", "property": "point defect", "of": {"defect": "Mg on In's site"}, "method": {"name": "HSE06 supercell at one k-point, with the atoms held where r²SCAN+rVV10 left them after a search in PBEsol, and corrected for its size", "program": "VASP 6.6.1, with our DFT code for the band gap and the permittivities, and pydefect 0.10.1 for the correction", "known_error": "Only two deep acceptors' levels were checked, which were 0.06 and 0.13 eV deeper than measured."}, "notes": ["Charges from +1 to −1 were calculated, in a supercell of 50 atoms whose images lie 10.8 Å apart. There, at one mean-value k-point, away from Γ, VASP relaxed six defect structures with PBEsol, and then, with r²SCAN+rVV10, the best at each charge that the defect held. A relaxation stops, often at its first step in the second functional, once it is predicted to gain under 4 meV more in the first or 8 meV in the second, and that gain is counted. One that runs out of steps may have up to 50 meV left. The size correction (after Kumagai and Oba) uses a static permittivity of 12.3.", "Only the nearest neighbours are listed, so longer bonds may be left out.", "A shallow level's depth isn't the hybrid's own, since the model takes its mass and permittivity from the study in r²SCAN.", "The remaining notes are on the crystal's structure and ground state.", "The gap in r²SCAN+rVV10 is typically 20 to 30% too narrow, by our tests.", "With spin–orbit coupling a gap in r²SCAN+rVV10 is usually too narrow, so it needn't be nearer the real one than the gap without."], "caution": "Some of these results are doubtful; see the notes after them.", "structure": {"cell": {"a": 4.401, "b": 22.021, "c": 6.23}, "sites": [["In", "2a", 0, 0, 0], ["Al", "4d", 0, 0.2021, 0.0005], ["Al", "4d", 0, 0.3975, 0.9989], ["Sb", "2b", 0, 0.5, 0.2244], ["Sb", "4d", 0, 0.1053, 0.2564], ["Sb", "4d", 0, 0.3, 0.2548]], "relaxed_in": "r²SCAN+rVV10", "starting_structure": "a calculated one, made by putting other elements into a structure from the Materials Project or the Crystallography Open Database and relaxing it with the learned potential PET-OMat"}, "values": {"host_band_gap_eV": 1.6, "stable_charges": [0, -1], "transition_levels": [{"charges": "0/-1", "above_valence_band_eV": 0.03, "below_conduction_band_eV": 1.57, "kind": "shallow acceptor"}]}, "ground_state": {"method": "r²SCAN+rVV10", "program": "our DFT code", "energy_above_hull_meV_per_atom": 3, "magnetic_order": "none"}, "notes_on_the_results": {"notes": ["VASP then ran HSE06 on two of the defect's structures and on the perfect cell, with the atoms held. Those are the states that were stable in r²SCAN or might become so, and the hybrid hasn't tested any other charge. The valence-band top is the perfect cell's highest level, moved by r²SCAN's step from its k-point to the true top, and the gap of 1.6 eV is HSE06's by our DFT code. These values leave out spin–orbit coupling, which narrows the ground state's gap by 0.18 eV.", "As the Fermi level rises through the gap, the defect's charge goes from 0 to −1. (0/−1) is shallow: no deeper state of its hole was found, and a hydrogen-like model with a calculated band mass of 0.37 free-electron masses binds it by roughly 0.033 eV. No positive state was found to be stable in the gap.", "Counting from the valence-band top, the study from r²SCAN+rVV10's energies, in the same gap, has (0/−1) shallow, about 0.033 eV from the valence-band top by a hydrogen-like model.", "At a charge of −1, it has 4 Sb at 2.76 Å, where In had 4 Sb at 2.80 Å.", "In HSE06 some of the charge is in a band at a charge of 0, so that state is left out.", "These further numbers aren't settled. A state at a charge of 0 isn't counted, since some of the charge is in a band. If it is counted, then by HSE06's own states, at 0 and −1, (0/−1) lies 0.06 eV inside the valence band. The energy of so spread a hole depends on the cell. At its one k-point, the perfect crystal's highest filled level lies 0.33 eV below the valence-band top, and the hole gains up to 0.09 eV by exchange with itself."]}, "run_times": {"this_property": ["Our DFT code, r²SCAN single point, 2 runs (10 atoms): 10 s (25 k-points) and 25 s (120 k-points) on 4 vCPUs (Intel Xeon).", "Our DFT code, r²SCAN single point with band energies, 5 runs (10 atoms): from 6 s (25 k-points, bands at 7 k-points) to 62 s (25 k-points, bands at 63 k-points) on 4 vCPUs, summing to 1.8 min.", "Our DFT code, HSE06 single point with band energies (10 atoms, 64 k-points, bands at 3 k-points): 3.0 min on 16 vCPUs (AMD EPYC).", "Our DFT code, r²SCAN DFPT Γ-point phonons, permittivity and Born charges with their ground state (10 atoms, 80 k-points, 280-point k-mesh for the density and further k-points of its own for the field's response): 2.2 min on 16 vCPUs (AMD EPYC).", "pydefect, finite-size charge corrections, 6 runs: 2 to 3 s each on 4 vCPUs, summing to 13 s.", "Its runs, timed or not, include those on the perfect crystal, and the semilocal search for the defect's structures."]}}